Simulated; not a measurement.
{"formula": "HfSiTe4", "space_group": "Cmc2_1", "property": "effective masses", "method": {"name": "r²SCAN+rVV10 without spin–orbit coupling or phonons, as the bare bands' conductivity masses, averaged over each edge's carriers at 300 K", "program": "The DFT code and BoltzTraP2 26.3.1", "known_error": "In our tests against HSE06 with spin–orbit coupling, r²SCAN's mean masses were 8% off for the electrons of 12 semiconductors and 13% off for the holes of nine, which were mostly too light."}, "notes": ["The layers lie in the ac plane.", "A carrier's mass is the harmonic mean over directions.", "The distance to the next band is the least at one k-point, among the states within 0.1 eV of the edge.", "Spin–orbit coupling on its heavy atoms can change the masses markedly.", "Coordinates of k are in the reciprocal axes of the conventional cell.", "The remaining notes are on the crystal's structure and ground state.", "Without spin–orbit coupling, a narrow gap in r²SCAN+rVV10 of a compound of Sb, Te, Hg or Tl can be too wide as well as too narrow."], "structure": {"cell": {"a": 3.967, "b": 16.056, "c": 10.93}, "sites": [["Hf", "4a", 0, 0.1551, 0], ["Si", "4a", 0, 0.2691, 0.1898], ["Te", "4a", 0, 0.1258, 0.7224], ["Te", "4a", 0, 0.2206, 0.4184], ["Te", "4a", 0, 0.3976, 0.6871], ["Te", "4a", 0, 0.4793, 0.4669]], "relaxed_in": "r²SCAN+rVV10", "starting_structure": "a calculated one from the Alexandria database"}, "values": {"electron_mass_mₑ": 0.47, "electron_masses_by_direction_mₑ": {"along a": 0.39, "along c": 0.44, "along b": 0.68}, "electron_mass_within_layers_mₑ": 0.41, "electron_density_of_states_mass_mₑ": 0.87, "effective_density_of_conduction_states_at_300_K_per_cm3": 2.1e+19, "conduction_bottom_at": "zone-boundary point k = (0, 0, 0.5)", "distance_to_the_next_conduction_band_eV": 0.0, "hole_mass_mₑ": 0.55, "hole_masses_by_direction_mₑ": {"along c": 0.39, "along b": 0.55, "along a": 0.93}, "hole_mass_within_layers_mₑ": 0.55, "hole_density_of_states_mass_mₑ": 0.58, "effective_density_of_valence_states_at_300_K_per_cm3": 1.1e+19, "valence_top_at": "zone-boundary point k = (0, 1, 0)", "distance_to_the_next_valence_band_eV": 0.23}, "ground_state": {"method": "r²SCAN+rVV10", "program": "dft", "energy_above_hull_meV_per_atom": 31, "magnetic_order": "none"}, "notes_on_the_results": {"notes": ["Two bands meet at the conduction bottom, to within 5 meV."]}, "run_times": {"this_property": ["r²SCAN+rVV10 single point with band energies, 6 runs (12 atoms, 80 k-points): from 16 s (bands at 48 k-points) to 41 s (bands at 320 k-points) on 16 vCPUs (AMD EPYC), summing to 3.2 min.", "r²SCAN+rVV10 single point with band energies (12 atoms, 80 k-points, bands at 1 k-point): 23 s on 4 vCPUs (AMD EPYC).", "BoltzTraP2, band interpolation and Boltzmann transport (12 atoms, 6 bands, 712 irreducible k-points): 22 s on 4 vCPUs (AMD EPYC).", "Together these used 54 vCPU-minutes."]}}